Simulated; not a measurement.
{"formula": "BiSbSe3", "space_group": "Pnma", "property": "point defect", "of": {"defect": "Se vacancy", "site": ["Se", "4c", 0.2105, 0.25, 0.3049]}, "method": {"name": "DD-RSH-CAM supercell at one k-point, with the atoms held where r²SCAN+rVV10 left them after a search in PBEsol, and corrected for its size", "program": "VASP 6.6.1, with our DFT code for the band gap and the permittivities, and pydefect 0.10.1 for the correction", "known_error": "Seven anion vacancies' levels were 0.2 eV from measured ones on average."}, "notes": ["Charges from +2 to 0 were calculated, in a supercell of 60 atoms whose images lie 11.6 Å apart. There, at one mean-value k-point, away from Γ, VASP relaxed nine defect structures with PBEsol, and then, with r²SCAN+rVV10, the best at each charge that the defect held. A relaxation stops, often at its first step in the second functional, once it is predicted to gain under 4 meV more in the first or 8 meV in the second, and that gain is counted. One that runs out of steps may have up to 50 meV left. The size correction (after Kumagai and Oba) uses a static permittivity of 16 to 128 by axis. Of three sites it is on the one that is lowest at a charge of +2, by 0.19 and 0.55 eV in PBEsol. Its other charges were started only there, and on another site its levels may differ.", "The remaining notes are on the crystal's structure and ground state.", "The ground state's band edges weren't searched for again with spin–orbit coupling, so its gap with that may be too wide. The ground state's two gaps alone don't show whether spin–orbit coupling has inverted the bands.", "Without spin–orbit coupling, the gap in r²SCAN+rVV10 of a compound of Pb, Bi or Po can be far wider than the real one, as it is in PbTe and Bi₂Te₃.", "With spin–orbit coupling a gap in r²SCAN+rVV10 is usually too narrow, unless the bands are inverted, so it needn't be nearer the real one than the gap without."], "caution": "Some of these results are doubtful; see the notes after them.", "values": {"host_band_gap_eV": 1.27, "stable_charges": [2, 0], "further_charges_may_be_stable": true, "transition_levels": [{"charges": "+2/0", "above_valence_band_eV": 1.12, "below_conduction_band_eV": 0.16}]}, "structure": {"cell": {"a": 11.902, "b": 4.065, "c": 11.578}, "sites": [["Bi", "4c", 0.0098, 0.25, 0.1671], ["Sb", "4c", 0.3517, 0.25, 0.9546], ["Se", "4c", 0.0543, 0.25, 0.6293], ["Se", "4c", 0.2105, 0.25, 0.3049], ["Se", "4c", 0.3728, 0.25, 0.5556]], "relaxed_in": "r²SCAN+rVV10", "starting_structure": "a calculated one from the Materials Project"}, "ground_state": {"method": "r²SCAN+rVV10", "program": "our DFT code", "energy_above_hull_meV_per_atom": 5, "magnetic_order": "none"}, "notes_on_the_results": {"notes": ["VASP then ran DD-RSH-CAM on two of the defect's structures and on the perfect cell, with the atoms held. Those are the states that were stable in r²SCAN or might become so, and the hybrid hasn't tested any other charge. The valence-band top is the perfect cell's highest level, moved by r²SCAN's step from its k-point to the true top, and the gap of 1.3 eV is DD-RSH-CAM's by our DFT code. These values leave out spin–orbit coupling, which narrows the ground state's gap by 0.29 eV. DD-RSH-CAM's share of exact exchange falls from 100% at short range to 7% at long range, which is the inverse of the crystal's electronic permittivity, and is half way between at 0.4 Å.", "As the Fermi level rises through the gap, the defect's charge seems to go from +2 to 0. (+2/0) lies 1.12 eV above the valence-band top and 0.16 eV below the conduction-band bottom. It takes more than one electron at once (negative U), and there the charge +1 lies 0.15 eV higher by a hydrogen-like estimate. No negative state was found to be stable in the gap.", "Counting from the valence-band top, the study from r²SCAN+rVV10's energies, in HSE06's gap of 1.3 eV, has (+2/0) at 1.04 eV. That puts (+2/0) 0.30 eV below HSE06's conduction-band bottom.", "At a charge of +2, its 2 nearest Sb (at first 2.77 Å away) move about 0.3 Å outwards, and its nearest Bi (at first 2.87 Å away) moves about 0.4 Å outwards. At a charge of 0, its 2 nearest Sb (at first 2.77 Å away) move by up to 0.4 Å outwards and 0.4 Å inwards, and its nearest Bi (at first 2.87 Å away) moves about 0.6 Å inwards.", "No run was made at a negative charge, since the search stops where PBEsol shows no level of the defect's own for more electrons, so such a state isn't ruled out.", "The study in r²SCAN has these doubts, which the hybrid hasn't tested. A separate search, for the crystal's doping limits, found this defect lower, with a formation energy at the valence-band top of 3.48 eV at a charge of −2, though perhaps on another site. So a stable charge or a level may be missing or wrong here."]}, "run_times": {"this_property": ["Our DFT code, r²SCAN DFPT permittivity and Born charges with their ground state (20 atoms, 40 k-points, further k-points of its own for the field's response): 8 s on one H100 GPU.", "Our DFT code, RPA@r²SCAN dielectric matrix at one q-point with its ground state (20 atoms, 2 k-points, 2,337 empty bands, 100 eV screening cutoff): 74 s on 16 vCPUs (AMD EPYC).", "Our DFT code, DD-RSH-CAM single point (20 atoms, 32 k-points): 4.2 min on 32 vCPUs (AMD EPYC).", "Our DFT code, DD-RSH-CAM's screened stand-in single point with band energies (20 atoms, 32 k-points, bands at 3 k-points): 5.6 min on 32 vCPUs (AMD EPYC).", "Our DFT code, r²SCAN single point (20 atoms, 20 k-points): 20 s on 4 vCPUs (Intel Xeon 6975P-C).", "Our DFT code, r²SCAN single point (20 atoms, 84 k-points): 15 s on 16 vCPUs (AMD EPYC).", "Our DFT code, r²SCAN single point with band energies, 3 runs (20 atoms, 20 k-points): from 13 s (bands at 22 k-points) to 21 s (bands at 54 k-points) on 16 vCPUs (AMD EPYC), summing to 50 s.", "Our DFT code, r²SCAN single point with band energies, 3 runs (20 atoms): from 18 s (20 k-points, bands at 10 k-points) to 28 s (32 k-points, bands at 4 k-points) on 4 vCPUs, summing to 72 s.", "Our DFT code, HSE06 single point with band energies (20 atoms, 32 k-points, bands at 3 k-points): 4.4 min on 32 vCPUs (AMD EPYC).", "Our DFT code, r²SCAN DFPT Γ-point phonons, permittivity and Born charges with their ground state (20 atoms, 40 k-points, further k-points of its own for the field's response): 49 min on 4 vCPUs (AMD EPYC 7R43).", "pydefect, finite-size charge corrections, 8 runs: 2 to 4 s each on 4 vCPUs (AMD EPYC), summing to 23 s.", "Its runs, timed or not, include those on the perfect crystal, and the semilocal search for the defect's structures."]}}